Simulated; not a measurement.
{"fragment": "P(CH3)2", "formula": "PC2H6", "face": "θ-CuAl₂(101)", "about": "Part of a network of reactions for the thermal atomic layer deposition of CuAl2 on itself. The slab was cut from the crystal at rev-vdW-DF2's lattice (a = 6.044, c = 4.870 Å), and is 6.3 Å thick, with its lowest 42% of atoms held and Al and Cu outermost. In rev-vdW-DF2 its surface energy is 20% above that of the lowest face that was tried, (001), at chemical potentials midway between those of the film's equilibria with its two neighbouring solids. In rev-vdW-DF2's tests of this slab with Cl, CO and an adatom, a finer k-mesh than the energies' moved an energy of adsorption by up to 0.03 eV (2.5%), a wider cell (where the site was the same) by 0.01 eV (1.1%), and more held layers by 0.11 eV (10.4%), where the percentages are of those energies' mean size. By rev-vdW-DF2's static energies this ending would take up more Al even at the film's Al-poor limit, so a lone fragment here binds to a face that would probably be partly covered. The film is taken to be this form of the crystal, though it may grow in another, or be amorphous.", "method": "Plane-wave PAW DFT. rev-vdW-DF2 made the structures and vibrations, from starts that learned potentials proposed, and r²SCAN+rVV10, optB88-vdW and RPBE are single points on those structures. optB88-vdW is close kin to rev-vdW-DF2, so their agreement shows little, and RPBE has no dispersion, so it binds large fragments too weakly. A star marks what is adsorbed. Each fragment is alone in its cell on a clean face, where a film that grows is crowded and rough. Energies are electronic, with no zero-point energy unless they say so. The slab is Al48Cu24, with its lowest 30 atoms held, in a cell of 1.41 nm² by 22.5 Å, with a dipole correction. Its k-mesh is 2×2 shifted for structures and 3×3 shifted for energies, which are extrapolated from a Gaussian smearing of 0.2 eV. Each energy had a search for lower electronic states. rev-vdW-DF2's also tested for a magnet, and the other methods have spin only where it found one. Free molecules and solids were relaxed in rev-vdW-DF2 too, in cells and meshes of their own, and each method has one cutoff for them and the slab. Atoms count as bonded within 1.22 times the sum of their covalent radii plus 0.1 Å, and hollows of different stacking aren't told apart. Wavenumbers are with the slab held still, so by the reduced mass the stretch of a bond to one of its atoms is too low, by up to about half where that atom is much the lighter.", "search": "The learned potential PET-MAD relaxed 112 starts, which were made by docking it at random sites. It then tried 64 changes to the lowest. Another learned potential relaxed 144 more starts. DFT relaxed 4 of the proposed structures.", "known_errors": ["Against 9 binding energies of H, O and small molecules on Ru, Rh and Ir, derived from measurements, the mean absolute error was 0.33 eV (29% of the mean size) in rev-vdW-DF2, 0.49 (43%) in r²SCAN+rVV10, 0.33 (29%) in optB88-vdW and 0.29 (25%) in RPBE. In rev-vdW-DF2, all of them were too strong. RPBE's error is mostly that of NH₃ and two alkanes, which it binds too weakly or not at all. In rev-vdW-DF2, 7 differences between them of over 0.2 eV (0.61 on average) were 25% off, and 100% had the right sign. So rev-vdW-DF2 missed our pass mark (0.2 eV and 25%, with differences under 50% off and 85% right in sign). Trends between faces are barely tested. No measured case had a halogen, a precursor or a large ligand, or was on Mo or a compound.", "A random 75 early fragments were searched again, about three times as hard and from another seed. In rev-vdW-DF2 that found a state over 0.1 eV lower (3% of a mean formation energy) in 6 of them, by at most 0.8 eV. The larger ones among them had had about 50 to 65 starts on PET-MAD, where later ones have 112."], "formation_energy_eV": {"reaction": "2 CH4(g) + PH3(g) → P(CH3)2* + 2.5 H2(g)", "rev-vdW-DF2": -0.2, "r²SCAN+rVV10": -0.3, "optB88-vdW": -0.21, "RPBE": 0.67, "range": "0.97 eV, 281% of their mean size (0.10 eV without RPBE)", "signs": "differ, but only by RPBE's"}, "in_rev-vdW-DF2": {"bonded": "P to 1 Al and 1 Cu", "bonds_to_the_slab_Å": {"P5–Cu(s)": [2.25], "P5–Al(s)": [2.35]}, "own_bonds_Å": {"C1–H2": 1.1, "C1–H3": 1.1, "C1–H4": 1.1, "C1–P5": 1.84, "P5–C6": 1.84, "C6–H7": 1.1, "C6–H8": 1.1, "C6–H9": 1.1}, "bader_charge_e": -0.46, "bader_charges_e": {"C1": -0.5, "H2": 0.03, "H3": 0.03, "H4": 0.03, "P5": 0.38, "C6": -0.5, "H7": 0.03, "H8": 0.03, "H9": 0.03}, "work_function_eV": {"clean": 4.6, "with_it": 4.08}, "d_band_centre_of_the_bonded_atoms_when_clean_eV": -3.3, "largest_move_of_a_slab_atom_Å": 0.38, "wavenumbers_cm-1": "55 81 100 144 167 173 192 266 288 663 712 807 839 862 936 1259 1275 1395 1400 1408 1409 2928 2932 3011 3014 3017 3019", "poses_and_their_eV_above_it_on_the_structures_mesh": [["P to 1 Al and 1 Cu", 0.0], ["P to 1 Al and 1 Cu", 0.18], ["P to 2 Al", 0.35], ["P to 2 Al and 1 Cu", 0.41]], "structure_Å": "C1 0.00 0.00 2.71; H2 -0.82 -0.41 2.10; H3 0.43 -0.81 3.32; H4 -0.40 0.78 3.38; P5 1.29 0.69 1.61; C6 2.52 1.43 2.76; H7 2.03 2.12 3.46; H8 3.28 1.99 2.18; H9 3.03 0.63 3.32; Cu(s) 1.95 -0.44 -0.23; Al(s) 0.50 2.11 -0.09"}, "run_times": ["a search for a fragment's poses with the learned potential PET-MAD (81 atoms): 362 s on 16 vCPUs (AMD EPYC).", "relaxations with a learned potential, and not DFT (81 atoms): 17 s on one shared H100.", "rev-vdW-DF2 relaxation of a slab, 5 runs (72 to 81 atoms): 53 to 308 s each on 16 vCPUs (AMD EPYC, Intel Xeon).", "rev-vdW-DF2 single point on a slab, with a search for lower electronic states, 3 runs (72 to 81 atoms): 18 to 276 s each on 16 vCPUs (AMD EPYC, Intel Xeon).", "r²SCAN+rVV10 single point on a slab, with a search for lower electronic states, 2 runs (72 to 81 atoms): 122 to 152 s each on 16 vCPUs (AMD EPYC, Intel Xeon).", "optB88-vdW single point on a slab, with a search for lower electronic states, 2 runs (72 to 81 atoms): 28 to 50 s each on 16 vCPUs (AMD EPYC, Intel Xeon).", "RPBE single point on a slab, with a search for lower electronic states, 2 runs (72 to 81 atoms): 21 to 79 s each on 16 vCPUs (AMD EPYC, Intel Xeon).", "rev-vdW-DF2 force constants of an adsorbate by finite differences in the DFT code, 2 runs (81 atoms): 282 to 332 s each on 16 vCPUs (AMD EPYC)."]}